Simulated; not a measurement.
{"formula": "HgO2", "space_group": "Pbca", "property": "spin–orbit splittings at the band edges", "method": {"name": "r²SCAN with spin–orbit coupling", "program": "dft", "known_error": "In our tests on 11 semiconductors with no atom heavier than tellurium, r²SCAN's split-off energies were typically 5% under the measured ones (in Carrier and Wei, arXiv:cond-mat/0403409), while its gaps are usually too narrow, and its spin splittings have had only one test against measurement (Sakano et al., arXiv:1205.3005)."}, "notes": ["The bands, and so the gap, were made self-consistent with spin–orbit coupling, with no atom moved.", "The crystal has an inversion, which with time reversal keeps every level twofold, so no band's spins are split.", "Coordinates of k are in the reciprocal axes of the conventional cell."], "caution": "The crystal's structure or ground state is in some doubt; see the notes after the results.", "values": {"r²SCAN_gap_without_the_coupling_eV": 0.65, "r²SCAN_gap_with_the_coupling_eV": 0.56, "valence_top_at": "Γ", "conduction_bottom_at": "near k = (0.29, 0, 0)", "valence_spin_splitting_meV": 0, "valence_spin_splitting_coefficient_α_eV_Å": 0, "conduction_spin_splitting_meV": 0, "conduction_spin_splitting_coefficient_α_eV_Å": 0}, "structure": {"cell": {"a": 4.818, "b": 6.053, "c": 5.975}, "sites": [["Hg", "4a", 0, 0, 0], ["O", "8c", 0.0853, 0.0735, 0.4308]], "relaxed_in": "r²SCAN+rVV10", "starting_structure": "a measured one from the Crystallography Open Database"}, "ground_state": {"method": "r²SCAN+rVV10", "program": "dft", "energy_above_hull_meV_per_atom": 302, "magnetic_order": "none"}, "notes_on_the_results": {"notes": ["Without the coupling, neither edge is a threefold level that lies clear of the other bands, so no split-off energy is given.", "The remaining notes are on the crystal's structure and ground state.", "At its size, the gap in r²SCAN+rVV10 is typically 20 to 40% too narrow, by our tests, and can be under half the real one."]}, "run_times": {"this_property": ["r²SCAN single point, 2 runs (12 atoms): 6 s (54 k-points) and 9 s (240 k-points) on 4 vCPUs (AMD EPYC).", "r²SCAN single point with band energies (12 atoms, 120 k-points, bands at 149 k-points): 7 s on 16 vCPUs (AMD EPYC).", "r²SCAN single point with band energies (12 atoms, 120 k-points, bands at 12 k-points): 8 s on 4 vCPUs (AMD EPYC).", "r²SCAN+SOC single point with band energies (12 atoms, 96 k-points, with a search for the band edges over many further k-points): 10 s on 16 vCPUs (AMD EPYC).", "Together these used 6.1 vCPU-minutes."]}}